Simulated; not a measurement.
{"series": "C in place of B at the dislocations of BAs", "what_changes": "the dislocation", "about": "These values are gathered from the members' own records, and the series may have further members that aren't given here. A pair of members is compared in the methods that have both. The methods disagree on it if two put it in opposite orders, each by more than any stated margin, and it's otherwise too close to tell if one is within that margin. Signs are counted likewise. A percentage is null where the mean size is within the margin. Agreement between methods doesn't show that they're right.", "quantities": [{"quantity": "the binding energy at the best place found, with the Fermi level at mid-gap unless a note says otherwise, in eV (positive for attraction)", "methods_and_checks": ["Plane-wave PAW DFT, on periodic arrays of dislocations 1 to 4 nm apart. r²SCAN relaxed the structures, and the other methods are single points. This kind of calculation missed its small check against measurements. In Si, r²SCAN binds neutral O 44% and neutral B 90% more strongly than measured, and neutral Au 53% more weakly, though measurements average over sites. A weaker check of sites, mostly against images of nitride alloys, passed with 9 of 10: in eight cases in GaN, AlN and diamond (four from one experiment) r²SCAN puts the solute on the observed side of the core, as its size alone would, and in GaN it picks the dislocation that gathers more Al, but not the one that gathers more Mg. Binding energies in other hosts, and the charge levels, are unchecked."], "members": [{"member": "90° Shockley partial (As core; double period)", "note": "Its charge is −1 at the core and +1 in the perfect crystal. Its Fermi level is 15% of the way up the gap. Its record lists doubts.", "HSE06": 0.08}, {"member": "90° Shockley partial (B core; double period)", "note": "Its charge is +1 at the core and +1 in the perfect crystal. In r²SCAN the clean cell would itself take up charge at that Fermi level, so the neutral line isn't the true reference there. Its record lists other doubts."}, {"member": "30° Shockley partial (As core)", "note": "Its charge is −1 at the core and +1 in the perfect crystal. In r²SCAN the clean cell would itself take up charge at that Fermi level, so the neutral line isn't the true reference there. Its record lists other doubts.", "HSE06": 0.3}, {"member": "30° Shockley partial (B core)", "note": "Its charge is +1 at the core and +1 in the perfect crystal. In r²SCAN the clean cell would itself take up charge at that Fermi level, so the neutral line isn't the true reference there. Its record lists other doubts.", "r²SCAN": 0.91, "HSE06": 0.91, "dielectric-dependent r²SCAN hybrid": 0.92}]}]}